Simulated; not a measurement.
{"formula": "MgPd8Al2", "space_group": "Immm", "property": "optical response and colour of a metal", "method": {"name": "r²SCAN", "program": "dft", "known_error": "In our tests on 21 metals, its reflectance near 633 nm missed the measured one by 4 percentage points in the median, but by 19 to 28 in copper, TiN and AuAl₂, and in an earlier test by 38 in VN."}, "notes": ["The spectrum is that of independent particles, without local fields or spin–orbit coupling. The free electrons' damping isn't calculated, but taken as 0.1 eV. The transitions between bands are smeared by 0.1 eV, and their lifetimes, which would smooth peaks and dips, are left out.", "A reflectance is a flat surface's at normal incidence, and the colour is that of its mirror reflection in daylight. They and ε are means over polarisations. The film is free-standing and has that mean ε, and the sunlight is AM1.5G. The sphere is far smaller than the wavelength, and a value for a range is a mean over photon energy.", "The lowest plasmon is taken as the first energy at which ε₁ rises through zero with an ε₂ under 2, or under 5 if that zero is sharp."], "structure": {"cell": {"a": 4.051, "b": 6.923, "c": 11.82}, "sites": [["Mg", "2a", 0, 0, 0], ["Pd", "4h", 0, 0.1919, 0.5], ["Pd", "4j", 0.5, 0, 0.1464], ["Pd", "8l", 0, 0.2826, 0.1618], ["Al", "4i", 0, 0, 0.3052]], "relaxed_in": "r²SCAN", "starting_structure": "a calculated one from the Alexandria database"}, "values": {"unscreened_plasma_energy_of_free_electrons_eV": 4.1, "least_unscreened_plasma_energy_over_polarisations_eV": 3.7, "polarisation_of_plasmon_and_onset": "along b", "lowest_plasmon_eV": null, "interband_onset_eV": null, "reflectance_percent": {"450 nm": 58, "550 nm": 58, "633 nm": 59, "650 nm": 60}, "permittivity_at_633_nm": {"ε1": -5.5, "ε2": 19}, "interband_ε2": {"0.5 eV": 78, "0.75 eV": 65, "1 eV": 37, "1.25 eV": 27, "1.5 eV": 24, "2 eV": 18, "3 eV": 11, "5 eV": 4.6}, "plasmonic_quality_−ε1/ε2_at_633_nm": 0.29, "colour_CIELAB": {"L*": 81, "a*": 0, "b*": 0, "C*": 0}, "sunlight_absorbed_by_an_opaque_piece_percent": 36, "daylight_through_a_10_nm_film_percent": 24, "width_of_hyperbolic_range_eV": 0.0, "absorption_of_a_small_sphere_in_water_um2_per_um3": {"400 to 700 nm": 17, "700 to 1350 nm": 5.1}, "mean_interband_ε2_from_800_to_2500_nm": 44}, "ground_state": {"method": "r²SCAN", "program": "dft", "energy_above_hull_meV_per_atom": 38, "magnetic_order": "none"}, "notes_on_the_results": {"notes": ["The free electrons' plasma energy is 4.10 eV (4.2 along a, 4.4 along b and 3.7 along c). The plasmon is given for light polarised along b, where the crystal conducts best. That polarisation's ε₁ first rises through zero at 6.51 eV, but with an ε₂ of 3.4 that is too damped to count as a plasmon. With such a loss a zero counts only if its width is under a fifth of its energy, and this one's width is more than that energy. That polarisation has no plasmon up to 24 eV.", "For light polarised along b, the ε₂ of the transitions between bands is already over 1 at 0.3 eV, the lowest energy that is looked at, so no onset is given.", "At 633 nm, depending on the polarisation, it reflects 54% along a, 61% along b and 62% along c, a contrast of 8 points.", "The absorption of a small sphere of it in water has no strong, clear peak between 0.5 and 5 eV, but rises to 92 μm² per μm³ by 5 eV. The sphere's plasmon needs ε₁ near −3.5 and a small ε₂.", "From 6.02 eV to 6.74 eV, ε₁ is negative for one polarisation and positive for another. But to count as hyperbolic it has to be larger in size than ε₂ in both, and no such range is 0.05 eV wide. Within that stretch it comes nearest at 6.42 eV, where ε is −0.21 + 3.6i along a, −0.07 + 3.5i along b and 0.21 + 3.5i along c."]}, "run_times": {"this_property": ["r²SCAN single point with independent-particle optics (11 atoms, 432 k-points, 173 bands, k·p interpolation between the k-points): 3.9 min on 4 vCPUs (AMD EPYC)."]}}